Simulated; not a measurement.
{"formula": "Rb3La2YTe6", "space_group": "C2/m", "property": "Bader charges", "method": {"name": "r²SCAN+rVV10, with Bader's analysis of the density", "program": "our DFT code", "known_error": "In our tests on over 100 crystals, our DFT code's and VASP's mean charges of an element differed by 0.01 e in the median, and by about 0.3 e at most, in perchlorates, where our DFT code's match a calculation with all the electrons."}, "notes": ["A Bader charge is not an oxidation state: in a salt it's usually smaller, and in an alloy it also counts how the atoms share the space.", "Our own script averages the atoms' charges, and gives any maximum of the density on a bond between two like atoms of a non-metal or metalloid to those atoms.", "The values leave out spin–orbit coupling.", "The remaining notes are on the crystal's structure and ground state.", "The gap in r²SCAN+rVV10 is typically 20 to 30% too narrow, by our tests.", "With spin–orbit coupling a gap in r²SCAN+rVV10 is usually too narrow, so it needn't be nearer the real one than the gap without."], "structure": {"cell": {"a": 8.033, "b": 13.914, "c": 8.842, "beta": 107.65}, "sites": [["Rb", "2a", 0, 0, 0], ["Rb", "4g", 0, 0.3301, 0], ["La", "4h", 0, 0.1663, 0.5], ["Y", "2d", 0, 0.5, 0.5], ["Te", "4i", 0.2472, 0, 0.7082], ["Te", "8j", 0.2301, 0.3387, 0.7068]], "relaxed_in": "r²SCAN+rVV10", "starting_structure": "a calculated one from the Alexandria database"}, "values": {"mean_charges_e": {"Rb": 0.78, "La": 1.76, "Y": 1.89, "Te": -1.29}, "mean_basin_volumes_Å3": {"Rb": 30.1, "La": 23.8, "Y": 17.0, "Te": 52.7}}, "ground_state": {"method": "r²SCAN+rVV10", "program": "our DFT code", "energy_above_hull_meV_per_atom": 4, "magnetic_order": "none"}, "run_times": {"this_property": ["Our DFT code, r²SCAN+rVV10 single point with Bader charges (12 atoms, 100 k-points): 21 s on 16 vCPUs (Intel Xeon)."]}}